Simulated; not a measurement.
{"material": "amorphous SiO₂/largely crystalline HfO₂ with an oxide layer of 75% Tc and 25% Nb", "family": "dipole layers between amorphous silica and largely crystalline hafnia", "design": {"dopant": "Nb", "codopant": "Tc", "share": 75}, "added_cations_1e14_per_cm2": {"Nb": 1.81, "Tc": 5.44}, "method": "Learned potentials made this structure. NEP89 quenched the two films, and PET-MAD relaxed them, and then, with every mass set to 25 u, melted the middle of the stack at 5000 K, held it at 3200 K for 4.5 ps, cooled it to 1400 K in 9 ps and then to 100 K, and relaxed it. r²SCAN at 500 eV (PAW, Γ point, dipole correction) then relaxed it for up to 12 steps, towards 0.12 eV/Å. Atoms tagged 0 stayed where the potentials put them, and those tagged 2 moved as one body. The undoped stacks' and crystalline oxides' values were calculated beforehand in the DFT code, with the same PAW files. A threshold shift is the vacuum step of a blank, which is the same stack with a layer of HfO₂, less this stack's. In trials with Tc alone, no chain of bonds joined the silica to the hafnia in 8 of 11 cells. The shift of such a cell is that of two separate faces with the oxide between them, and not of a bonded gate stack.", "check_against_measurements": "This method missed its check: for six elements, differences between mean shifts were 0.32 V off, where 0.25 was allowed and predicting no change gives 0.44. That supports a large change's direction, and not its size. The other quantities are unchecked. No measured shift was compared for Nb. No measured shift was compared for Tc.", "limits": "There is no silicon channel, gate metal or fixed charge, and the layer was put at the interface by hand. The potentials have no explicit long-range electrostatics. PET-MAD's energies favour large dipoles more than r²SCAN's do, so it probably exaggerates differences between layers. The slab's free faces can set its gap. The melt's height is fixed by an assumed volume for each oxide, which the added thickness mostly repeats.", "note": "This is one small glass. Its step scatters from glass to glass by 0.6 to 1.2 V, depending on the layer, so only the mean of many is a prediction. A state's shares are as the DFT code divides it among the atoms, and another division would give other shares.", "zero_of_the_shifts": "The blank only adds HfO₂ to HfO₂, which should shift nothing, yet its vacuum step lies 0.26 ± 0.05 V from that of the stack with no layer, for an unknown cause. So the zero of these shifts is unsure by about that much, and those from the blank were mostly more negative than the measured ones.", "left_out_of_the_mean_because": "the gap was under 0.2 eV", "r2SCAN": {"vacuum_step_hafnia_less_silica_eV": -1.175, "slab_gap_eV": 0.043, "highest_filled_state_shares": {"O": 0.94, "Si": 0.06, "Hf": 0.0, "Tc": 0.0, "Nb": 0.0}, "lowest_empty_state_shares": {"O": 0.49, "Si": 0.0, "Hf": 0.03, "Tc": 0.48, "Nb": 0.0}, "threshold_shift_V": -0.055, "largest_force_left_eV_per_angstrom": 1.371, "dopants": {"Nb": {"effective_coordination_number": 5.89, "oxygen_bond_angstrom": 2.009, "share_of_its_oxygens_on_Si": 0.0, "share_of_its_oxygens_on_Hf": 0.91}, "Tc": {"effective_coordination_number": 3.9, "oxygen_bond_angstrom": 1.717, "share_of_its_oxygens_on_Si": 0.08, "share_of_its_oxygens_on_Hf": 0.38}}, "Si_O_Si_bridges": 46, "oxygens_on_one_Si": 4, "O_O_bonds": 0}, "structure_from_the_learned_potentials": {"cell_angstrom": [10.5, 10.5, 32.0], "elements": "O Si O O Si Si O O O O O Si O Si O Si O O Si O O O O Si Si O Si O Si O Si O O O Si Si O O Si O O O Si O Si O Si Si Si O O O Si Si O O O Si O O O O O O O Si O O O O O O O O O Hf Hf O O O O O O O O Hf O O O O O O O Hf O O O O O O Hf Hf O O O O Hf O Hf Hf O O O Hf Hf O O O O Hf O O O Hf O Hf O O O Hf Hf Hf O Hf O Hf O Hf Hf Hf Hf O O Hf O O O O Tc O O O O O O Tc O O O Tc O O O O O O O Tc Nb O O O O O Nb O Tc Tc", "tags": "1000001100100110001011011011110010101011100100010011000011100010000010102122111222221221122212122111122111111221111212211121222222222211112211111111111111111111111111111111111111", "positions_angstrom": [[8.397, 9.63, 9.743], [5.124, 1.172, 6.327], [5.323, 3.706, 8.665], [8.865, 1.651, 6.03], [7.66, 2.62, 6.549], [10.136, 1.412, 7.0], [7.926, 0.582, 12.013], [1.66, 9.238, 10.404], [8.237, 4.099, 6.297], [4.528, 6.225, 8.671], [3.727, 0.353, 10.645], [8.641, 9.618, 8.157], [7.549, 8.554, 5.306], [7.125, 1.83, 12.63], [1.698, 8.97, 16.918], [0.167, 6.698, 8.691], [8.772, 8.165, 7.455], [3.753, 8.69, 9.132], [2.867, 9.949, 9.566], [9.89, 0.076, 7.879], [9.228, 3.831, 10.123], [5.525, 1.464, 12.714], [0.75, 8.021, 7.895], [8.419, 4.51, 11.352], [0.52, 8.344, 11.155], [2.434, 0.303, 8.191], [6.774, 7.095, 11.2], [7.35, 5.583, 10.817], [2.356, 3.672, 11.049], [3.258, 4.492, 10.028], [5.025, 7.752, 8.716], [9.002, 6.321, 5.487], [5.84, 1.871, 10.394], [10.246, 2.674, 8.029], [9.012, 10.465, 10.989], [6.013, 2.256, 8.862], [10.052, 9.493, 11.752], [3.163, 4.462, 7.268], [10.224, 2.647, 9.677], [1.649, 4.666, 12.104], [9.785, 0.212, 14.826], [3.552, 1.296, 5.947], [1.809, 5.321, 6.966], [7.719, 7.958, 12.084], [9.44, 5.14, 6.515], [1.423, 5.681, 8.519], [2.34, 0.419, 6.581], [0.543, 5.724, 12.675], [8.935, 7.883, 5.847], [7.305, 10.165, 7.433], [3.425, 2.654, 11.753], [0.495, 0.966, 17.382], [4.047, 4.688, 8.66], [1.264, 8.144, 6.346], [5.156, 1.198, 7.965], [0.493, 4.634, 6.245], [6.189, 7.792, 9.832], [4.549, 1.546, 11.383], [9.756, 1.26, 10.346], [9.471, 5.82, 7.993], [0.996, 1.225, 6.176], [10.416, 8.448, 5.442], [9.556, 5.218, 12.267], [2.024, 6.709, 6.099], [6.22, 2.295, 5.837], [6.49, 9.203, 6.384], [7.465, 2.416, 8.153], [5.609, 8.139, 7.24], [10.284, 7.297, 10.117], [2.268, 9.375, 6.059], [1.229, 2.864, 10.227], [5.518, 10.246, 5.65], [4.457, 4.983, 26.644], [5.641, 4.878, 23.005], [6.941, 10.232, 24.877], [8.416, 3.232, 26.264], [4.126, 6.408, 22.559], [2.488, 6.502, 21.275], [2.979, 4.807, 22.98], [1.691, 3.229, 24.878], [4.459, 8.481, 26.641], [6.938, 3.233, 24.881], [9.664, 3.24, 24.676], [4.459, 1.482, 26.641], [2.395, 3.024, 19.232], [5.826, 4.983, 25.171], [4.416, 10.234, 24.684], [0.238, 5.198, 23.024], [2.605, 7.933, 19.116], [1.691, 6.728, 24.88], [2.017, 1.477, 26.691], [9.711, 1.484, 26.63], [10.225, 1.32, 20.834], [0.578, 4.979, 25.163], [5.894, 8.661, 23.038], [7.271, 8.483, 26.692], [2.016, 4.976, 26.693], [7.669, 6.467, 22.115], [8.712, 8.858, 21.78], [5.764, 7.606, 17.708], [6.772, 8.174, 21.37], [0.581, 8.478, 25.161], [4.413, 6.734, 24.686], [2.458, 10.423, 21.934], [7.613, 5.605, 19.631], [8.124, 3.872, 21.779], [9.349, 9.971, 20.332], [5.45, 6.706, 20.979], [5.761, 1.209, 19.71], [0.581, 1.478, 25.16], [7.272, 1.481, 26.691], [0.787, 9.655, 20.132], [5.48, 7.884, 14.737], [4.488, 10.245, 22.478], [1.876, 1.219, 20.582], [2.017, 8.48, 26.692], [2.815, 0.382, 18.799], [6.94, 6.732, 24.882], [1.694, 10.229, 24.875], [9.563, 5.318, 19.157], [4.135, 1.5, 20.867], [10.037, 5.15, 17.2], [9.71, 4.984, 26.637], [4.147, 3.173, 22.484], [9.711, 8.48, 26.632], [8.417, 6.73, 26.265], [4.411, 3.237, 24.686], [9.664, 6.733, 24.676], [7.269, 4.982, 26.694], [3.162, 3.228, 26.27], [8.418, 10.23, 26.262], [5.828, 1.481, 25.17], [9.667, 10.232, 24.676], [3.164, 10.228, 26.267], [10.346, 6.52, 20.778], [1.408, 4.794, 21.53], [5.333, 1.518, 23.069], [9.558, 6.839, 22.579], [3.163, 6.728, 26.27], [5.829, 8.482, 25.169], [1.808, 8.411, 21.453], [2.116, 2.794, 21.84], [4.694, 4.251, 20.875], [0.816, 4.642, 15.897], [6.636, 2.944, 20.181], [7.814, 8.932, 16.455], [0.546, 8.264, 22.936], [2.567, 3.6, 16.524], [9.023, 1.602, 15.34], [10.197, 2.936, 15.325], [10.392, 3.927, 20.444], [5.951, 10.404, 18.001], [0.957, 7.263, 12.295], [7.632, 1.897, 14.239], [5.672, 9.903, 20.797], [1.975, 0.127, 17.256], [7.614, 3.287, 12.118], [6.075, 5.208, 14.434], [7.844, 8.71, 19.302], [3.52, 3.539, 18.018], [5.357, 6.711, 12.081], [0.556, 5.599, 14.285], [8.784, 3.383, 18.759], [3.493, 8.365, 22.56], [7.879, 0.842, 20.006], [2.001, 6.363, 16.601], [3.501, 6.075, 14.133], [5.118, 6.482, 13.872], [8.725, 2.675, 20.415], [1.468, 5.515, 19.07], [2.893, 0.784, 16.016], [4.142, 5.069, 18.244], [8.351, 1.347, 16.851], [10.38, 7.516, 18.314], [6.555, 4.88, 21.082], [4.804, 2.361, 18.063], [1.526, 7.007, 18.16], [6.828, 8.889, 17.803]]}, "structure_after_r2SCAN": {"cell_angstrom": [10.5, 10.5, 32.0], "elements": "O Si O O Si Si O O O O O Si O Si O Si O O Si O O O O Si Si O Si O Si O Si O O O Si Si O O Si O O O Si O Si O Si Si Si O O O Si Si O O O Si O O O O O O O Si O O O O O O O O O Hf Hf O O O O O O O O Hf O O O O O O O Hf O O O O O O Hf Hf O O O O Hf O Hf Hf O O O Hf Hf O O O O Hf O O O Hf O Hf O O O Hf Hf Hf O Hf O Hf O Hf Hf Hf Hf O O Hf O O O O Tc O O O O O O Tc O O O Tc O O O O O O O Tc Nb O O O O O Nb O Tc Tc", "tags": "1000001100100110001011011011110010101011100100010011000011100010000010102122111222221221122212122111122111111221111212211121222222222211112211111111111111111111111111111111111111", "positions_angstrom": [[8.399, 9.617, 9.746], [5.124, 1.172, 6.327], [5.323, 3.706, 8.665], [8.865, 1.651, 6.03], [7.66, 2.62, 6.549], [10.136, 1.412, 7.0], [7.938, 0.6, 12.011], [1.66, 9.217, 10.429], [8.237, 4.099, 6.297], [4.528, 6.225, 8.671], [3.706, 0.351, 10.643], [8.641, 9.618, 8.157], [7.549, 8.554, 5.306], [7.103, 1.849, 12.561], [1.785, 8.787, 16.993], [0.167, 6.698, 8.691], [8.772, 8.165, 7.455], [3.753, 8.69, 9.132], [2.853, 9.936, 9.565], [9.89, 0.076, 7.879], [9.276, 3.836, 10.142], [5.517, 1.447, 12.703], [0.75, 8.021, 7.895], [8.447, 4.525, 11.349], [0.518, 8.318, 11.183], [2.434, 0.303, 8.191], [6.724, 7.069, 11.205], [7.435, 5.63, 10.784], [2.359, 3.661, 11.042], [3.246, 4.481, 10.014], [5.025, 7.752, 8.716], [9.002, 6.321, 5.487], [5.836, 1.858, 10.393], [10.246, 2.674, 8.029], [9.017, 10.455, 10.987], [6.013, 2.256, 8.862], [10.031, 9.466, 11.765], [3.163, 4.462, 7.268], [10.241, 2.636, 9.677], [1.652, 4.664, 12.084], [9.578, 0.239, 15.035], [3.552, 1.296, 5.947], [1.809, 5.321, 6.966], [7.513, 7.956, 12.207], [9.44, 5.14, 6.515], [1.423, 5.681, 8.519], [2.34, 0.419, 6.581], [0.554, 5.685, 12.719], [8.935, 7.883, 5.847], [7.305, 10.165, 7.433], [3.43, 2.653, 11.754], [-0.295, -0.001, 17.927], [4.047, 4.688, 8.66], [1.264, 8.144, 6.346], [5.156, 1.198, 7.965], [0.493, 4.634, 6.245], [6.175, 7.798, 9.843], [4.536, 1.535, 11.375], [9.759, 1.249, 10.344], [9.471, 5.82, 7.993], [0.996, 1.225, 6.176], [10.416, 8.448, 5.442], [9.562, 5.196, 12.313], [2.024, 6.709, 6.099], [6.22, 2.295, 5.837], [6.49, 9.203, 6.384], [7.465, 2.416, 8.153], [5.609, 8.139, 7.24], [10.3, 7.276, 10.131], [2.268, 9.375, 6.059], [1.246, 2.824, 10.234], [5.518, 10.246, 5.65], [4.608, 4.666, 26.826], [5.79, 4.577, 23.184], [7.092, 9.915, 25.059], [8.567, 2.916, 26.446], [4.287, 6.106, 22.716], [2.605, 6.264, 21.434], [3.118, 4.53, 23.127], [1.842, 2.912, 25.06], [4.61, 8.164, 26.823], [7.089, 2.916, 25.063], [9.814, 2.924, 24.858], [4.61, 1.165, 26.824], [2.522, 2.994, 19.586], [5.977, 4.666, 25.353], [4.567, 9.917, 24.866], [0.382, 4.874, 23.199], [2.808, 7.718, 19.131], [1.842, 6.412, 25.062], [2.168, 1.16, 26.874], [9.862, 1.167, 26.812], [10.376, 0.995, 20.859], [0.729, 4.663, 25.345], [6.118, 8.366, 23.184], [7.422, 8.166, 26.874], [2.167, 4.66, 26.875], [7.809, 6.173, 22.308], [8.92, 8.488, 21.609], [5.74, 7.41, 17.613], [6.952, 7.885, 21.483], [0.732, 8.161, 25.343], [4.564, 6.418, 24.868], [2.673, 10.156, 22.192], [7.737, 5.323, 19.801], [8.279, 3.53, 21.907], [9.582, 9.652, 20.177], [5.607, 6.419, 21.142], [5.892, 0.917, 19.851], [0.732, 1.162, 25.342], [7.423, 1.164, 26.873], [1.051, 9.383, 20.401], [5.206, 7.868, 14.617], [4.691, 9.912, 22.689], [2.04, 0.936, 20.828], [2.168, 8.163, 26.874], [2.406, 0.494, 18.701], [7.091, 6.415, 25.064], [1.845, 9.913, 25.057], [9.669, 4.992, 19.332], [4.223, 1.211, 20.902], [10.134, 5.156, 17.367], [9.86, 4.668, 26.819], [4.268, 2.885, 22.684], [9.862, 8.164, 26.814], [8.568, 6.414, 26.447], [4.562, 2.921, 24.868], [9.815, 6.416, 24.858], [7.42, 4.665, 26.876], [3.313, 2.911, 26.452], [8.568, 9.914, 26.444], [5.979, 1.165, 25.352], [9.818, 9.916, 24.858], [3.314, 9.911, 26.45], [10.444, 6.09, 20.959], [1.529, 4.509, 21.689], [5.454, 1.218, 23.205], [9.7, 6.506, 22.758], [3.314, 6.411, 26.452], [5.98, 8.166, 25.352], [1.971, 8.17, 21.761], [2.232, 2.485, 22.091], [4.858, 3.947, 21.073], [0.859, 4.601, 16.015], [6.788, 2.647, 20.27], [7.742, 8.825, 16.436], [0.637, 7.965, 23.139], [2.482, 3.471, 16.822], [8.832, 1.671, 15.424], [10.076, 2.916, 15.562], [10.564, 3.579, 20.57], [5.911, 10.175, 18.128], [0.934, 7.243, 12.352], [7.591, 2.001, 14.19], [5.825, 9.623, 20.96], [1.389, -0.08, 17.398], [7.586, 3.306, 12.058], [6.841, 5.653, 14.351], [7.848, 8.417, 19.228], [3.539, 3.373, 18.251], [5.316, 6.507, 12.011], [0.628, 5.462, 14.329], [8.953, 3.083, 18.859], [3.664, 8.057, 22.82], [8.024, 0.513, 20.127], [2.039, 6.256, 16.679], [4.143, 5.363, 14.275], [5.411, 6.375, 13.835], [8.875, 2.335, 20.518], [1.552, 5.376, 19.169], [1.714, 0.873, 16.056], [4.267, 4.86, 18.429], [8.004, 1.496, 16.858], [10.567, 7.57, 18.62], [6.716, 4.563, 21.255], [4.767, 2.151, 18.213], [1.621, 6.864, 18.288], [6.802, 8.683, 17.803]]}, "run_times": ["melt and quench of 2 cells with the learned potential PET-MAD, 64 runs (178 atoms): 2,289 to 5,426 s each on 4 vCPUs (AMD EPYC, Intel Xeon).", "r²SCAN relaxation, 127 runs (178 atoms): 216 to 880 s each on 16 vCPUs (AMD EPYC, Intel Xeon).", "HSE06 single point, 4 runs (178 atoms): 954 to 1,669 s each on 16 vCPUs (AMD EPYC, Intel Xeon)."]}